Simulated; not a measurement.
{"film": "hydrogenated amorphous silicon, with 10% H", "guest": "Cu", "method": "Plane-wave PAW DFT in our DFT code, at Γ, in fixed periodic cells with one added atom of the guest. Many starts were proposed by a learned potential, and r²SCAN found every structure here, with a cutoff of 330 eV, coarse grids and a held total spin. Energies are single points at those structures, with a free spin and the program's search for lower electronic states, in r²SCAN, r²SCAN+rVV10 and PBEsol at 570 eV, and in HSE06 and DD-PBE0 at 510 eV. (The cutoffs are smooth, and the program's warnings quote their upper ends, 10% higher.) Another method may prefer another site, spin or path than r²SCAN's. DD-PBE0 is PBE0 with 1/ε∞ of exact exchange, here 0.09. A full shell with a wide gap was tested for a magnetic state only in r²SCAN. There is no spin–orbit coupling, and no thermal or zero-point term. A cell's highest filled and lowest empty Kohn–Sham levels are given where they lie at the guest, shifted for its images, which can put them outside the gap.", "cells": "The film is modelled by 6 periodic cells, with no surface, which were chosen from 20 for a low energy, a wide gap and few dangling bonds. First learned NEP potentials quenched them from the melt at a median rate of about 20 K/ps and a chosen density, with springs against gas molecules, and the learned PET-MAD-S 1.6 annealed those. r²SCAN, in an earlier build of our DFT code, then aged each by keeping whichever of over 100 local disturbances lowered it, and r²SCAN+rVV10 relaxed it to zero stress. This record uses 3 of them.", "check_against_measurements": "We found no measured energy of solution or charge level to check these against. Ten ions' bonds in silica, two silicate glasses and As₂Se₃ were a mean of 3.7% from those in X-ray absorption, and mostly too long, which missed our mark of 3%. The measured ions have compensating charges nearby, which these lack, and six are in a glass of another composition.", "known_errors": "Cells scatter by a median 0.14 eV, and in 10 trials another seed's first search moved the stablest energy by a mean of 0.15 eV (each about 6% of a typical one), and at worst by 0.65 eV. In cells four times as large, 9 energies at charge +1 moved by a mean of 0.02 eV (about 1%), 16 at +2 by 0.10 eV (2%), and 10 at higher charges by 0.25 eV (5%), and at worst by 0.53 eV. About a tenth of charged sites have a potential that is centred away from the guest, and can be further off. VASP's r²SCAN, at the same structures, differed from 21 energies of solution by a mean of 0.04 eV (1.5%). A search twice as hard found a site over 0.1 eV lower for 16 of 81 charges, and ended that much higher for 3. Real films have rarer and deeper sites, and other defects, than a few small cells do, and their density may differ.", "film_alone": {"atoms_in_a_cell": {"H": 12, "Si": 108}, "density_g_per_cm3": 2.16, "r²SCAN_permittivity_at_Γ_as_a_median_of_three_cells": {"static": 11.52, "optical": 11.04}, "gap_at_Γ_eV": {"r²SCAN": 1.27, "r²SCAN+rVV10": 1.26, "PBEsol": 1.04, "HSE06": 1.65, "DD-PBE0": 1.51}}, "definitions": "An energy of solution is that of moving one atom from its own crystal (fcc Cu, relaxed in each semilocal method on a dense mesh), or from the vacuum, to the lowest site found in a cell. Any electrons go to or from the middle of that method's gap. A real contact sets another Fermi level, and each eV higher adds the charge × 1 eV, so a negative energy needn't mean that the metal dissolves. A charge is the whole cell's, and needn't be the guest's oxidation state. Its images are corrected by Kumagai and Oba's scheme. Charges from −1 to +2 were tried. A learned potential relaxed over 100 starts in a cell, in its voids and its bonds, and at each charge r²SCAN relaxed the lowest few and some others. The guest replaces no atom, so a slow reaction with the film could end lower. A charge has values only if r²SCAN leaves no loose electron, hole or spin in the film in at least half of the cells, though the film's own bonds may take up or give a pair of electrons. A level under 0 or over the gap lies in a band. Two of the film's atoms count as bonded up to 0.33 Å over their covalent radii's sum, unless both are Si, Ge, B or P and they share two or more N, O or C neighbours. A bond is listed as broken or made only if their distance also changes by over 0.5 Å, and a metal's contacts with metals, Si or Ge aren't listed.", "stablest_charge_at_mid-gap": {"r²SCAN": "+1", "r²SCAN+rVV10": "+1", "PBEsol": "+1", "HSE06": "+1", "DD-PBE0": "+1"}, "its_mean_energy_of_solution_eV": {"from_its_crystal": {"r²SCAN": 0.14, "r²SCAN+rVV10": 0.13, "PBEsol": 0.1}, "from_the_free_atom": {"r²SCAN": -3.76, "r²SCAN+rVV10": -4.0, "PBEsol": -3.97, "HSE06": -3.0, "DD-PBE0": -3.23}}, "references'_moments_μB": {"the_free_atom": 1.0}, "mean_charge_levels_over_the_valence_edge_eV": {"r²SCAN": {"+1/0": 0.64, "0/−1": 0.73}, "r²SCAN+rVV10": {"+1/0": 0.63, "0/−1": 0.71}, "PBEsol": {"+1/−1": 0.56}, "HSE06": {"+1/−1": 0.94}, "DD-PBE0": {"+1/−1": 0.82}}, "methods_agree_on": {"the_stablest_charge": true, "the_sign_from_its_crystal": true, "the_sign_from_the_free_atom": true}, "by_charge": {"−1": {"mean_from_its_crystal_eV": {"r²SCAN": 0.24, "r²SCAN+rVV10": 0.21, "PBEsol": 0.18}, "mean_from_the_free_atom_eV": {"r²SCAN": -3.66, "r²SCAN+rVV10": -3.92, "PBEsol": -3.89, "HSE06": -2.76, "DD-PBE0": -3.11}, "r²SCAN_lowest_sites": {"cell 1": {"from_its_crystal_eV": 0.24, "charge_correction_in_that_eV": 0.11, "film's_bonds_changed": {"broken": {"Si–Si": 1}}, "neighbours_Å": "Si 2.32, Si 2.35, Si 2.45, Si 2.60, Si 2.63, Si 2.73, Si 2.83", "cell's_moment_μB": 0, "highest_filled_level": {"over_the_film's_valence_edge_eV": 0.6, "share_on_the_guest": 0.05}, "atoms_within_3.6_Å_of_the_guest_xyz": "Si 1.76 -1.48 -0.33; Si 0.76 2.04 -0.88; Si -0.64 0.27 -2.35; Si -2.13 -1.18 0.92; Si -1.53 -1.71 -1.29; Si -0.36 2.46 1.11; Si 0.15 0.79 2.72; Si -0.48 -1.48 2.86; Si 0.28 -3.21 -0.84"}, "cell 2": {"from_its_crystal_eV": 0.71, "charge_correction_in_that_eV": 0.1, "film's_bonds_changed": {"broken": {"Si–Si": 1}}, "neighbours_Å": "Si 2.23, Si 2.27, Si 2.33, Si 2.41", "cell's_moment_μB": 0, "atoms_within_3.6_Å_of_the_guest_xyz": "Si 0.11 2.12 -0.68; Si -0.10 -1.38 1.81; Si -2.25 -0.54 0.33; Si 2.25 -0.14 -0.84; Si 0.75 0.48 2.99; H -1.47 2.49 1.67; Si 2.05 -2.39 -1.30; Si 1.49 -2.91 1.02"}, "cell 3": {"from_its_crystal_eV": -0.23, "charge_correction_in_that_eV": 0.11, "film's_bonds_changed": {"broken": {"Si–Si": 2}, "made": {"Si–Si": 1}}, "neighbours_Å": "Si 2.38, Si 2.44, Si 2.45, Si 2.48", "cell's_moment_μB": 0, "atoms_within_3.6_Å_of_the_guest_xyz": "Si -1.56 0.52 -1.72; Si 0.29 -0.07 2.43; Si 1.73 -1.21 -1.24; Si 0.72 2.08 1.16; H -0.62 1.00 -2.80; H -2.23 -1.74 1.53; Si -2.06 -0.65 2.53; Si 1.31 3.07 -0.98"}}}, "0": {"mean_from_its_crystal_eV": {"r²SCAN": 0.14, "r²SCAN+rVV10": 0.13, "PBEsol": 0.2}, "mean_from_the_free_atom_eV": {"r²SCAN": -3.75, "r²SCAN+rVV10": -4.0, "PBEsol": -3.87, "HSE06": -2.87, "DD-PBE0": -3.14}, "r²SCAN_lowest_sites": {"cell 1": {"from_its_crystal_eV": 0.11, "film's_bonds_changed": {"broken": {"Si–Si": 1}}, "neighbours_Å": "Si 2.32, Si 2.36, Si 2.39, Si 2.42, Si 2.49, Si 2.92", "cell's_moment_μB": 1.0, "guest's_Hirshfeld_moment_μB": 0.05, "atoms_within_3.6_Å_of_the_guest_xyz": "Si 1.69 -1.06 -1.19; Si 0.05 1.31 1.96; Si -0.53 -1.11 2.05; Si -2.33 -0.64 -0.01; Si -1.15 -1.05 -1.94; Si -0.45 2.88 0.25; Si 0.59 2.48 -1.78; Si 0.29 -2.89 -1.70; Si -0.58 0.86 -3.25"}, "cell 2": {"from_its_crystal_eV": 0.54, "film's_bonds_changed": {"broken": {"Si–Si": 2}, "made": {"Si–Si": 1}}, "neighbours_Å": "Si 2.26, Si 2.39, Si 2.40, Si 2.46, Si 2.59, Si 2.65, Si 2.69", "cell's_moment_μB": 1.0, "guest's_Hirshfeld_moment_μB": 0.01, "atoms_within_3.6_Å_of_the_guest_xyz": "Si -1.74 0.06 1.43; Si 1.19 1.01 -1.81; Si 2.11 1.02 0.52; Si 1.04 -2.14 -0.65; Si -1.09 -1.67 -1.65; Si 1.90 -1.22 1.37; Si -1.09 0.58 -2.39; Si 2.60 -0.97 -1.95"}, "cell 3": {"from_its_crystal_eV": -0.22, "film's_bonds_changed": {"broken": {"Si–H": 1, "Si–Si": 5}, "made": {"Si–H": 1, "Si–Si": 4}}, "neighbours_Å": "Si 2.35, Si 2.37, Si 2.57, Si 2.62, Si 2.65, Si 2.77", "cell's_moment_μB": 1.0, "guest's_Hirshfeld_moment_μB": 0.02, "atoms_within_3.6_Å_of_the_guest_xyz": "Si -2.27 -0.43 -0.44; Si 0.79 2.22 0.28; Si 1.29 -0.86 -2.05; Si 0.67 1.50 -2.04; Si 0.24 1.04 2.43; Si 1.41 -2.37 -0.24; H 0.14 -3.01 0.23; H -0.34 3.17 0.48; Si 2.46 -1.39 1.56"}}}, "+1": {"mean_from_its_crystal_eV": {"r²SCAN": 0.14, "r²SCAN+rVV10": 0.13, "PBEsol": 0.1}, "mean_from_the_free_atom_eV": {"r²SCAN": -3.76, "r²SCAN+rVV10": -4.0, "PBEsol": -3.97, "HSE06": -3.0, "DD-PBE0": -3.23}, "r²SCAN_lowest_sites": {"cell 1": {"from_its_crystal_eV": 0.04, "charge_correction_in_that_eV": 0.12, "film's_bonds_changed": "none", "neighbours_Å": "Si 2.32, Si 2.33, Si 2.42, Si 2.44, Si 2.62, Si 2.79, Si 2.94", "cell's_moment_μB": 0, "atoms_within_3.6_Å_of_the_guest_xyz": "Si 1.42 -1.28 -1.31; Si -0.19 1.19 1.99; Si -0.74 -1.24 1.95; Si -1.13 -1.19 -1.81; Si -2.46 -0.88 0.12; Si -0.69 2.69 0.22; Si 0.36 2.28 -1.82; Si -0.80 0.67 -3.30"}, "cell 2": {"from_its_crystal_eV": 0.48, "charge_correction_in_that_eV": 0.13, "film's_bonds_changed": "none", "neighbours_Å": "Si 2.36, Si 2.39, Si 2.39, Si 2.44, Si 2.49", "cell's_moment_μB": 0, "atoms_within_3.6_Å_of_the_guest_xyz": "Si -0.39 -0.51 -2.27; Si 1.04 -1.26 1.74; Si -0.57 0.96 2.11; Si -2.11 0.85 -0.88; Si 1.86 -0.82 -1.44; Si -2.74 0.39 1.41; Si -0.27 3.08 1.23; Si 2.98 1.23 -0.97; Si 2.44 -2.40 0.20"}, "cell 3": {"from_its_crystal_eV": -0.11, "charge_correction_in_that_eV": 0.12, "film's_bonds_changed": {"broken": {"Si–H": 1, "Si–Si": 4}, "made": {"Si–H": 1, "Si–Si": 4}}, "neighbours_Å": "Si 2.33, Si 2.39, Si 2.50, Si 2.53, Si 2.77, Si 2.83", "cell's_moment_μB": 0, "atoms_within_3.6_Å_of_the_guest_xyz": "Si -2.27 -0.44 -0.30; Si 0.84 2.19 0.44; Si 1.33 -0.86 -1.94; Si 0.72 1.51 -1.90; Si 1.48 -2.34 -0.12; Si 0.30 1.09 2.60; H 0.30 -2.90 0.62; H -0.27 3.16 0.63"}}}}, "charges_with_no_value": {"+2": "In r²SCAN a hole lies in the film, or in a new bond between its anions, in most or all of the cells."}, "doubts": ["Some of these results are doubtful; see the notes after them."], "notes_on_the_results": {"doubts": ["At charge −1 in cell 3, a site that was lower only by the film's own settling was passed over.", "At charge 0 in cell 2, in PBEsol, an electron lies in the film, away from the guest.", "At charge 0 in cell 2, in r²SCAN, r²SCAN+rVV10, HSE06 and DD-PBE0, much of the spin lies in the film, away from the guest.", "At charge 0 in cell 3, the film ends 0.92 eV lower in r²SCAN once the guest is taken out again, and that gain isn't counted.", "At charge +1 in cell 3, the film ends 0.92 eV lower in r²SCAN once the guest is taken out again, and that gain isn't counted."]}, "run_times": ["the guest's starting places, by geometry alone, 3 runs: 12 to 13 s each on 4 vCPUs (AMD EPYC).", "relaxations with a learned potential, and not DFT, 24 runs (121 atoms): 2 to 17 s each on one shared H100.", "relaxations at each charge, in r²SCAN at the searches' cutoff, in our DFT code, 3 runs (121 atoms): 91 to 119 s each on one H200.", "single points in r²SCAN, then r²SCAN+rVV10, then PBEsol, with the search for lower states, in our DFT code, 12 runs (120 to 121 atoms): 88 to 254 s each on 8 vCPUs (AMD EPYC, AMD EPYC 9755).", "single points in HSE06, then DD-PBE0, with the search for lower states, in our DFT code, 11 runs (120 to 121 atoms): 24 to 52 s each on one H200.", "relaxations of the film with the guest taken out, in r²SCAN at the searches' cutoff, in our DFT code, 7 runs (120 atoms): 136 to 1,414 s each on 4 vCPUs (AMD EPYC).", "single points in r²SCAN, with the search for lower states, in our DFT code, 6 runs (120 atoms): 45 to 217 s each on 8 vCPUs (AMD EPYC, AMD EPYC 9755).", "relaxations at each charge, in r²SCAN at the searches' cutoff, in our DFT code (121 atoms): 575 s on 4 vCPUs (AMD EPYC).", "single points in HSE06, then DD-PBE0, with the search for lower states, in our DFT code (121 atoms): 41 s on one H100.", "the free atom in r²SCAN, in our DFT code (1 atoms): 21 s on 8 vCPUs (AMD EPYC).", "the free atom in r²SCAN+rVV10, in our DFT code (1 atoms): 31 s on 8 vCPUs (AMD EPYC).", "the free atom in PBEsol, in our DFT code (1 atoms): 10 s on 8 vCPUs (AMD EPYC).", "the free atom in HSE06, in our DFT code (1 atoms): 35 s on 8 vCPUs (AMD EPYC).", "the free atom in DD-PBE0, in our DFT code (1 atoms): 24 s on 8 vCPUs (AMD EPYC).", "the guest's own crystal, relaxed in r²SCAN, in our DFT code (1 atoms): 8 s on 8 vCPUs (AMD EPYC).", "the guest's own crystal, relaxed in r²SCAN+rVV10, in our DFT code (1 atoms): 10 s on 8 vCPUs (AMD EPYC).", "the guest's own crystal, relaxed in PBEsol, in our DFT code (1 atoms): 7 s on 8 vCPUs (AMD EPYC)."]}